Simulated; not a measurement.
{"formula": "ZrRhGa", "space_group": "P-62m", "property": "surface energy and work function", "of": {"face": "(1 0 -1 0)", "terminations": ["Ga, with Rh at 0.41 Å beneath it as cut", "ZrRhGa, with Ga at 1.66 Å beneath it as cut"]}, "method": {"name": "r²SCAN on a slab", "program": "dft", "known_error": "In our r²SCAN tests, work functions were 0.2 eV too low on average and up to 0.7 (37 faces of 16 crystals), and five elements' mean surface energies within 21% of measurement; compounds' are untested."}, "notes": ["The surface stress is rough: in our test on one face of a metal, it went from 0.8 to 1.9 N/m with the mesh and the thickness.", "The slab's two sides differ, so its energy and stress are their means, and any pair of numbers is in the order of the terminations.", "The slab is bare and stoichiometric. A learned potential (PET-OMat) chose its cut and starting positions, from which r²SCAN relaxed it, with its middle held. A reconstruction may have been missed, and no other thickness was tried."], "values": {"mean_surface_energy_J_per_m2": 1.92, "work_function_eV": [4.58, 4.09], "mean_tensile_surface_stress_averaged_over_directions_N_per_m": 1.5, "outer_atoms_move_out_from_slab_middle_A": [{"Ga": 0.01}, {"Zr": -0.21, "Rh": -0.15, "Ga": 0.17}]}, "structure": {"cell": {"a": 7.169, "c": 3.423}, "sites": [["Zr", "3f", 0.3995, 0, 0], ["Rh", "1a", 0, 0, 0], ["Rh", "2d", "1/3", "2/3", 0.5], ["Ga", "3g", 0.7331, 0, 0.5]], "relaxed_in": "r²SCAN", "starting_structure": "a calculated one from the Materials Project", "slab": {"atoms": 27, "thickness_A": 18.6, "surface_cell": {"a": 3.42, "b": 7.17, "gamma": 90.0}}}, "ground_state": {"method": "r²SCAN", "program": "dft", "energy_above_hull_meV_per_atom": 0, "magnetic_order": "none"}, "notes_on_the_results": {"notes": ["The cut breaks 16.3 Zr–Ga (3.05 Å), 12.2 Rh–Ga (2.57 to 2.66 Å) and 12.2 Zr–Rh (2.78 to 2.86 Å) bonds per nm², for the two new faces together.", "Another cut of this face gives 1.94 J/m², as the mean of its two sides."]}, "run_times": {"this_property": ["The learned potential PET-OMat, first guess at the structure, which DFT may not use (9 atoms): 9 s on 4 vCPUs (Intel Xeon).", "The learned potential PET-OMat, screening and relaxations of candidate slabs, 3 runs (at most 112 atoms): from 58 s (1 face) to 3.2 min (10 faces) on 16 vCPUs, summing to 5.5 min.", "r²SCAN relaxation in a fixed cell, 5 runs (cell with vacuum): from 45 s (27 atoms, 33 k-points, 6 steps) to 2.6 min (54 atoms, 33 k-points, 5 steps) on 16 vCPUs (AMD EPYC), summing to 8.7 min.", "r²SCAN single point, 7 runs: from 36 s (27 atoms, 80 k-points, cell with vacuum) to 3.7 min (54 atoms, 64 k-points, cell with vacuum) on 16 vCPUs (AMD EPYC), summing to 10 min.", "r²SCAN single point, 3 runs (9 atoms): from 83 s (1,323 k-points) to 2.0 min (1,520 k-points) on 4 vCPUs (AMD EPYC), summing to 5.2 min.", "Together these used 6.8 vCPU-hours.", "These runs were for 5 cuts of its faces together."]}}